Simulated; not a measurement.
{"formula": "Ba4Au3Ge20", "space_group": "Pm-3n", "property": "relaxed structure and ground state", "method": {"name": "rev-vdW-DF2", "program": "VASP 6.6.1", "in_general": "The crystal is relaxed with density functional theory in VASP, a plane-wave PAW code, using rev-vdW-DF2, a nonlocal van der Waals functional, with spin. DFT starts from a learned potential's guess (PET-MAD or PET-OMat) where that lies near the starting structure, and from the starting structure too where the guess goes far. A few collinear magnetic orders are tried wherever a moment survives, and the relaxation keeps the starting symmetry unless such an order lowers it. All this is at 0 K, for perfectly ordered crystals, without zero-point energy, spin–orbit coupling or a Hubbard U. VASP gives the energies, forces and stresses, and our own optimiser moves the atoms and the cell, with the stress corrected for the finite cutoff."}, "structure": {"cell": {"a": 10.886}, "sites": [["Ba", "2a", 0, 0, 0], ["Ba", "6c", 0.25, 0, 0.5], ["Au", "6d", 0.25, 0.5, 0], ["Ge", "16i", 0.1831, 0.1831, 0.1831], ["Ge", "24k", 0, 0.1166, 0.3092]], "relaxed_in": "rev-vdW-DF2", "starting_structure": "a calculated one from the Materials Project", "before_relaxation": {"space_group": "Pm-3n", "cell": {"a": 11.004}, "sites": [["Ba", "2a", 0, 0, 0], ["Ba", "6c", 0.25, 0, 0.5], ["Au", "6d", 0.25, 0.5, 0], ["Ge", "16i", 0.1831, 0.1831, 0.1831], ["Ge", "24k", 0, 0.1167, 0.3086]]}}, "values": {"volume_Å3_per_atom": 23.89, "density_g_per_cm3": 6.67, "formation_energy_eV_per_atom": -0.353, "band_gap_eV": 0.0, "magnetic_order": "none"}, "notes_on_the_results": {"notes": ["Relaxed Ba₄Au₃Ge₂₀: space group Pm-3n, 54 atoms in the primitive cell, 23.89 Å³ per atom, 6.67 g/cm³", "Neighbours: Ba1 has 20 Ge (8 at 3.45 and 12 at 3.60 Å). Ba2 has 20 Ge (8 at 3.65, 8 at 4.05 and 4 at 4.22 Å) and 4 Au at 3.85 Å. Au has 4 Ge at 2.53 Å and 4 Ba at 3.85 Å. Ge1 has 4 Ge (1 at 2.52 and 3 at 2.53 Å), 4 Ba (1 at 3.45 and 3 at 4.05 Å) and 3 Au at 4.05 Å [9 more Ge at 3.99 to 4.08 Å]. Ge2 has 3 Ge (2 at 2.53 and 1 at 2.54 Å), 1 Au at 2.53 Å and 4 Ba (1 at 3.60, 2 at 3.65 and 1 at 4.22 Å) [11 more Ge at 4.06 to 4.16 Å].", "Formation energy: −0.353 eV per atom, from bcc Ba (space group Im-3m), fcc Au (space group Fm-3m) and Ge (space group Fd-3m).", "Magnetism: no moments survive from a start with parallel spins.", "Band gap (rev-vdW-DF2): none, so it is a metal. The density of states at the Fermi level, averaged over about 0.1 eV, is 0.28 per eV per atom."]}, "run_times": {"this_calculation": ["The learned potential PET-MAD, first guess at the structure, which DFT may not use (54 atoms): 13 s on 4 vCPUs (AMD EPYC).", "VASP, rev-vdW-DF2 single point, 2 runs (54 atoms): 12 min (4 k-points, spin-polarised, light settings) and 26 min (54 k-points) on 32 vCPUs.", "The learned potential PET-OMat, finite-difference Hessian to precondition DFT's relaxation, 2 runs (54 atoms): 9 to 11 s each on 4 vCPUs (AMD EPYC).", "VASP, rev-vdW-DF2 relaxation, 2 runs (54 atoms): 2.4 h (3×3×3 k-mesh, 19 steps) and 5.7 h (54 k-points, 17 steps) on 32 vCPUs.", "VASP, rev-vdW-DF2 single point with band energies (54 atoms, 54 k-points, bands at 26 k-points): 72 min on 32 vCPUs (Intel Xeon).", "Together these used 320 vCPU-hours."]}}